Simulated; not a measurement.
{"material": "amorphous In₃₇Hf₂₅Ga₂₀Zn₁₈ oxide", "nominal_atomic_percent": {"Ga": 7.89, "Hf": 9.86, "In": 14.6, "O": 60.55, "Zn": 7.1}, "how_its_cells_were_made": "The learned potential PET-MAD-S 1.6 cooled 6 melts of about 99 atoms (starting temperature 3900 to 4500 K) at 85 to 98 K/ps, with its pressure corrected to DFT's, to 45% of their starting temperature, and then to 300 K in a few ps. VASP, in r²SCAN+rVV10 without spin, then relaxed each glass's atoms and volume at 0 K. Springs kept the hot anions from pairing. So fast a quench leaves more disorder than a real glass has, and the composition may really crystallise or unmix.", "cell": "Number 3 of 6. One cell's values scatter about the glass's.", "atoms_in_the_cell": {"Ga": 8, "Hf": 9, "In": 14, "O": 58, "Zn": 7}, "structure": {"method": "A learned potential's quench, last relaxed in r²SCAN+rVV10 by our DFT code.", "cubic_cell_side_angstrom": 10.766, "positions_angstrom": {"Ga": [[8.18, 7.01, 8.44], [1.17, 6.41, 4.14], [5.1, 4.58, 6.72], [5.62, 6.3, 10.74], [8.27, 4.56, 6.81], [8.3, 3.63, 4.02], [6.98, 3.76, 9.3], [6.2, 6.07, 3.16]], "Hf": [[0.79, 0.48, 0.58], [1.22, 4.4, 6.6], [5.52, 7.62, 5.62], [2.89, 9.61, 3.61], [3.1, 1.73, 5.91], [10.75, 8.69, 2.39], [4.47, 10.24, 0.8], [0.55, 2.71, 3.75], [3.46, 4.52, 3.87]], "In": [[7.46, 8.62, 1.99], [8.32, 10.03, 7.16], [7.29, 0.64, 10.62], [3.2, 6.72, 8.51], [3.41, 3.05, 9.12], [9.01, 7.56, 4.98], [5.92, 0.69, 4.09], [10.22, 8.55, 10.18], [6.52, 3.16, 1.56], [0.25, 0.19, 5.88], [9.69, 2.24, 8.65], [3.41, 2.15, 1.79], [9.43, 5.55, 1.83], [6.06, 9.1, 8.92]], "O": [[7.86, 2.84, 7.8], [4.17, 0.38, 2.88], [10.05, 9.01, 6.19], [0.9, 7.75, 0.88], [1.35, 4.52, 4.44], [10.21, 6.66, 3.46], [10.61, 4.99, 0.31], [7.24, 2.29, 3.36], [3.81, 6.55, 10.46], [8.2, 5.12, 8.75], [5.45, 1.46, 0.7], [9.82, 3.67, 2.83], [2.92, 3.5, 0.23], [7.54, 4.9, 2.75], [1.17, 2.19, 1.91], [6.88, 0.33, 8.54], [7.57, 0.39, 5.51], [0.94, 6.34, 6.06], [5.29, 3.64, 8.35], [0.88, 10.06, 9.71], [3.48, 3.93, 5.96], [2.96, 1.4, 7.91], [9.36, 4.02, 5.43], [4.2, 9.63, 9.63], [7.0, 7.47, 4.16], [6.42, 7.07, 9.28], [10.23, 7.06, 8.7], [9.1, 9.1, 3.52], [10.23, 1.09, 4.2], [6.45, 9.56, 0.26], [2.77, 2.5, 3.88], [6.52, 8.76, 6.87], [0.18, 2.04, 10.21], [4.71, 3.76, 2.54], [10.5, 4.01, 7.86], [2.52, 5.96, 2.81], [2.85, 0.59, 0.39], [8.29, 6.53, 6.62], [6.02, 7.04, 1.62], [1.41, 8.25, 3.91], [2.25, 10.76, 5.29], [2.28, 8.39, 7.82], [5.07, 1.52, 5.78], [9.84, 10.12, 0.95], [6.22, 4.57, 0.05], [7.04, 10.53, 2.61], [9.92, 0.57, 7.54], [4.87, 5.9, 4.4], [2.37, 4.78, 8.25], [3.64, 8.78, 1.86], [6.66, 4.34, 5.85], [1.27, 10.28, 2.42], [1.1, 2.42, 5.94], [4.39, 8.92, 4.78], [9.02, 7.53, 1.13], [8.41, 8.84, 8.93], [4.67, 6.39, 7.03], [7.94, 2.57, 10.55]], "Zn": [[0.99, 3.55, 0.46], [6.64, 1.61, 6.93], [0.54, 7.87, 7.21], [10.27, 5.25, 9.29], [2.71, 7.12, 1.21], [8.6, 0.25, 3.73], [2.55, 10.14, 8.75]]}}, "density": {"method": "The volume that VASP's r²SCAN+rVV10 gave after the learned potential's quench.", "known_error": "It was 4% from the measured density (root mean square) in 45 oxide glasses and dense films.", "g_per_cm3": 6.86}, "thermal_conductivity": {"method": "Calculated by the harmonic theory of Allen and Feldman, in r²SCAN+rVV10 without spin, by our plane-wave PAW DFT code. That relaxed the cell's atoms again at its volume, to 0.003 eV/Å, and found its force constants by perturbation theory, at 500 eV and Γ. They were interpolated to 4×4×4 wavevectors, with the long-ranged forces of the Born charges. A mode's diffusivity sums its couplings to the others by the heat flux, and we gave that sum's delta function a Gaussian's standard deviation of 1 meV, which is four spacings of the lower half of the modes. The modes have Bose–Einstein statistics, and the structure is frozen at every temperature. Anharmonicity, the long free paths of sound waves, any electrons' heat and a film's interfaces are left out.", "known_error": "It usually reads low, and it failed its check on films. For about 55 bulk oxide glasses at room temperature, it gave a median 0.8 of the measured value, and 0.65 to 1.1 for eight in ten. About a quarter of those were measured as diffusivities, which we multiplied by our own heat capacities. For 19 oxide and nitride films the median was 0.8 too, but that range was 0.5 to 1.6, and it predicted the changes between one laboratory's films no better than assuming none. In–Zn and In–Ga–Zn oxides read 0.45 to 0.75, and no oxide of Hf or Zr could be checked. Other temperatures are nearly unchecked, and the cold values can be much lower still, as Si₃N₄'s was at 100 K.", "at_300_k_w_per_m_k": 0.741, "along_x_y_and_z_at_300_k_w_per_m_k": [0.726, 0.739, 0.759], "by_temperature_w_per_m_k": {"100 K": 0.413, "150 K": 0.542, "200 K": 0.632, "250 K": 0.696, "300 K": 0.741, "400 K": 0.797, "500 K": 0.828, "600 K": 0.846}}, "dielectric_response": {"method": "Perturbation theory in r²SCAN+rVV10 by our DFT code, on a shifted 2×2×2 mesh, with the ions' part from the harmonic modes at Γ. One soft mode can dominate that part in a cell.", "known_error": "These weren't themselves checked against measurements. In 356 oxide cells both constants were a median 2% above those of a method in VASP, whose static constant erred by about 25% against measured oxides. That one was 1.6 to 1.8 times too high for five of nine films with much La or Zr, and only 0.4 to 0.6 of the four highest measured constants, those of Nb₂O₅, SrTa₂O₆, LaLuO₃ and a bismuth borate.", "electronic_dielectric_constant": 4.08, "static_dielectric_constant": 18.2, "mean_born_charges_e": {"Ga": 2.98, "Hf": 4.75, "In": 3.24, "O": -2.19, "Zn": 2.18}}, "run_times": ["r²SCAN+rVV10 relaxation, perturbation theory with a field and Allen–Feldman sums in our DFT code (96 atoms): 608 s on 16 vCPUs (AMD EPYC)."]}